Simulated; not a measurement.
{"formula": "Y3Pt7Cu2", "space_group": "R-3m", "property": "orbital make-up of the electronic states", "method": {"name": "r²SCAN, with Löwdin's projections of the states", "program": "our DFT code", "known_error": "In our tests on 61 crystals, our DFT code and VASP agreed within 0.05 eV on a centre and 1 point on a share nine times in ten, but another choice of orbitals often changes a share by 10 to 60% of itself, and typically moves a centre by 0.1 eV, or by 0.3 for an early metal's d and 0.7 for a metal's p."}, "notes": ["Our DFT code projects the states on free atoms' orbitals, made orthogonal by Löwdin's method, and our own script averages over energy, so counts and shares are approximate.", "A shell's centre is the mean energy of the middle 80% of its filled states, over all its element's atoms, and its marks are the means around their 10% and 90% points. Its count includes its share of the bonds, so a formally empty shell has one too.", "Energies are from the Fermi level, and states are counted down to −12 eV, or −17 for Y 4d. A shell may have gaps between its marks, so its centre is a mean and needn't be a level. Weight in a distant band can pull a mark far out, and the centre too.", "Densities of states are of both spins, and are converged to about 5%, except beside narrow peaks and in dips. Those at the Fermi level are averaged over about 0.1 eV, so beside a steep edge they take in its tail.", "The rest of the states lies in shells that aren't named, such as most elements' outer s, or in no orbital, as between the atoms. Most metals' empty p shells aren't projected on, so their neighbours' counts and shares take in part of that weight.", "The d shell of Y is wide enough to take in part of the neighbours' states, so its weight in the filled states and at the Fermi level can be too high.", "These states are calculated without spin–orbit coupling, which would split Pt 5d."], "structure": {"cell": {"a": 5.392, "c": 25.279}, "sites": [["Y", "3a", 0, 0, 0], ["Y", "6c", 0, 0, 0.139], ["Pt", "3b", 0, 0, 0.5], ["Pt", "18h", 0.1648, 0.8352, 0.2524], ["Cu", "6c", 0, 0, 0.3337]], "relaxed_in": "r²SCAN", "starting_structure": "a calculated one from the Alexandria database"}, "values": {"filled_shells": {"Y 4d": {"electrons_per_atom": 2.0, "centre_eV": -3.07, "lower_mark_eV": -5.8, "upper_mark_eV": -0.3}, "Pt 5d": {"electrons_per_atom": 9.0, "centre_eV": -3.52, "lower_mark_eV": -5.6, "upper_mark_eV": -1.2}, "Cu 3d": {"electrons_per_atom": 9.7, "centre_eV": -2.76, "lower_mark_eV": -4.5, "upper_mark_eV": -1.5}}, "states_at_the_fermi_level_per_eV_per_atom": 0.61, "mean_states_per_eV_per_atom_in_ranges_from_the_fermi_level": {"−1.5 to 0 eV": 0.76, "−0.3 to 0 eV": 0.86, "0 to 0.3 eV": 0.33, "0 to 1.5 eV": 0.47}, "shares_at_the_fermi_level_percent": {"Pt 5d": 45, "Y 4d": 22, "Cu 3d": 5, "the rest": 28}, "states_at_the_fermi_level_per_eV_per_atom_of_its_element": {"Y 4d": 0.53, "Pt 5d": 0.47, "Cu 3d": 0.19}}, "ground_state": {"method": "r²SCAN", "program": "our DFT code", "energy_above_hull_meV_per_atom": 31, "magnetic_order": "none"}, "notes_on_the_results": {"notes": ["Within 1.5 eV of the Fermi level the density of states, per eV and atom and averaged over about 0.1 eV, is highest (1.27) at −1.45 eV. Within 1.5 eV of the Fermi level it is lowest (0.20) at +0.25 eV."]}, "run_times": {"this_property": ["Our DFT code, r²SCAN single point with density of states (12 atoms, 8×8×8 k-mesh, 14×14×14 k-mesh for the density of states): 39 s on 16 vCPUs (AMD EPYC)."]}}